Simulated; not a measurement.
{"formula": "IrCuGaAl", "space_group": "Cmme", "property": "Bader charges", "method": {"name": "r²SCAN, with Bader's analysis of the density", "program": "our DFT code", "known_error": "In our tests on over 100 crystals, our DFT code's and VASP's mean charges of an element differed by 0.01 e in the median, and by about 0.3 e at most, in perchlorates, where our DFT code's match a calculation with all the electrons."}, "notes": ["A Bader charge is not an oxidation state: in a salt it's usually smaller, and in an alloy it also counts how the atoms share the space.", "Our own script averages the atoms' charges, and gives any maximum of the density on a bond between two like atoms of a non-metal or metalloid to those atoms.", "Electrons between the atoms, as in an electride, count as an atom's unless the density has a maximum there.", "The values leave out spin–orbit coupling."], "structure": {"cell": {"a": 5.038, "b": 8.126, "c": 5.234}, "sites": [["Ir", "4g", 0, 0.25, 0.3148], ["Cu", "4a", 0.25, 0, 0], ["Ga", "4b", 0.25, 0, 0.5], ["Al", "4g", 0, 0.25, 0.8307]], "relaxed_in": "r²SCAN", "starting_structure": "a calculated one, made by putting other elements into a structure from the Materials Project or the Crystallography Open Database and relaxing it with the learned potential PET-OMat"}, "values": {"mean_charges_e": {"Ir": -2.07, "Cu": -0.44, "Ga": 0.46, "Al": 2.04}, "mean_basin_volumes_Å3": {"Ir": 22.9, "Cu": 13.6, "Ga": 11.7, "Al": 5.5}}, "ground_state": {"method": "r²SCAN", "program": "our DFT code", "energy_above_hull_meV_per_atom": 17, "magnetic_order": "none"}, "run_times": {"this_property": ["Our DFT code, r²SCAN single point with Bader charges (8 atoms, 864 k-points): 36 s on 4 vCPUs (AMD EPYC)."]}}